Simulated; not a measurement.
{"formula": "Eu2ZnP2", "space_group": "Cmc2_1", "property": "phonon-limited electrical resistivity", "method": {"name": "An attempt at harmonic phonons and their coupling to each spin's electrons by linear response in PBEsol, without spin–orbit coupling, and then at the Boltzmann equation with the spins held as they came out, whose result our own script scales to the converged plasma energies", "program": "dft"}, "notes": ["Magnons and disorder of the spins are left out. They add to the resistivity and mix the two spins' currents, the more so the nearer the ordering temperature is, which isn't calculated here. PBEsol treats the f electrons of Eu as ordinary band electrons, which is wrong where they are nearly localised.", "These numbers are for spins that are held in order, which can itself make directions differ. If the real crystal orders only below 300 K, or not at all, then at 300 K its current isn't polarised, and any disordered moments may scatter more than the phonons do.", "It's in PBEsol since we don't run r²SCAN's linear response on magnets.", "The remaining notes are on the crystal's structure and ground state.", "r²SCAN can make the volume of a compound of divalent Eu 5% too small.", "r²SCAN can choose the wrong magnetic order in a metal."], "caution": "Some of these results are doubtful; see the notes after them.", "structure": {"cell": {"a": 4.129, "b": 15.745, "c": 7.221}, "sites": [["Eu", "4a", 0, 0.0354, 0], ["Eu", "4a", 0, 0.2055, 0.3317], ["Zn", "4a", 0, 0.4042, 0.1459], ["P", "4a", 0, 0.1674, 0.7274], ["P", "4a", 0, 0.4384, 0.7977]], "relaxed_in": "r²SCAN", "starting_structure": "a measured one from the Crystallography Open Database"}, "values": {"resistivity_300K_microohm_cm": null}, "ground_state": {"method": "r²SCAN", "program": "dft", "energy_above_hull_meV_per_atom": 0, "magnetic_order": "ferromagnetic"}, "notes_on_the_results": {"notes": ["No value is given. It is a semimetal or a poor metal, with a plasma energy of 0.83 eV and 0.18 states per eV per atom in PBEsol for both spins together, whose few or slow carriers depend too much on the functional and the mesh.", "Its Fermi surface has features that are too fine for the mesh. The run's numbers follow all the same. They may be far off.", "The DFT code relaxed the crystal again in PBEsol, starting from the ground state's magnetic order, where its volume is 5.8% smaller. The moments within its atoms' spheres are 2% below the ground state's, and its net moment is 13.97 μB per formula unit, against the ground state's 14.00. Linear response gave its harmonic phonons and their coupling to each spin's electrons, on a mesh that stands for a supercell 12 Å wide.", "With the spins held as they came out, the Boltzmann equation gives a perfect crystal 75.4 μΩ cm from phonons at 300 K, as the inverse of its mean conductivity. It is 43.0 along a, 129 along b and 114 along c. The mean free path, weighted by the current, is 20.4 nm.", "Carriers, in PBEsol: those of the majority spin have a plasma energy of 0.58 eV and 0.16 states per eV per atom, with λ = 0.028 and λ_tr = 0.034. Those of the minority have a plasma energy of 0.60 eV and 0.019 states per eV per atom, with λ = 0.049 and λ_tr = 0.057. λ_tr counts each collision by how much it turns the current.", "By Ziman's formula, each spin's conductivity goes as its plasma energy squared over λ_tr. If only phonons scatter, and no collision flips a spin, the current's spin polarisation is then +20% in the mean over directions, and runs from −1% to +50% with the direction.", "One spin has only small pockets, whose carriers have few states of that spin to scatter to. By Ziman's formula they carry 40% of the current and give 55% of the mean free path, and the other spin's own path is 16.5 nm. Such pockets depend much on the functional, and collisions that flip a spin would shorten their carriers' paths most. The resistivity rests on them too, and may be far too low. So the mean free path and the polarisation aren't among the values.", "By Drude's formula, the resistivity is scaled from the plasma energies on the Fermi surface's mesh to the converged ones. On half as many points along each axis of that mesh, it differs by up to 15%. For a spin that carries much of the current, the density of states on the mesh for the Fermi surface is 20% below the converged one, so λ is probably about as much too low. The phonons' own mesh wasn't refined. At q = (0, 0, 0.5), q = (0, 1, 0), q = (0.5, 0.5, 0) and q = (0.5, 0.5, 0.5) in the reciprocal axes of the cell that is given, where a distortion would double the primitive cell, the phonons are merely interpolated, so an instability there could be missed.", "The remaining notes are on the crystal's structure and ground state.", "r²SCAN puts europium's filled 4f states too high, which often closes a gap, and then makes its magnetic order unreliable. In that functional the crystal's electrons nearly fill whole bands, so the real one may well be a semiconductor."], "on_the_method": {"known_error": "It leaves out magnons and disorder of the spins, and in our tests it gave 0.24 to 0.79 times the measured resistivities of seven magnets that are ordered at 300 K, and Fe's current a polarisation of 21%, against 77% measured in a film (arXiv:2412.20531), but no crystal in those tests has f electrons among its bands. Those runs had passed the checks that this one failed."}}, "run_times": {"this_property": ["PBEsol single point, 2 runs (10 atoms, spin-polarised): 18 s (48 k-points) and 61 s (384 k-points) on 4 vCPUs (Intel Xeon).", "PBEsol relaxation (10 atoms, 162 k-points, spin-polarised, 6 steps): 50 s on 16 vCPUs (Intel Xeon).", "PBEsol DFPT electron–phonon coupling with its ground state and Boltzmann resistivity (10 atoms, 162 k-points, 6-point q-mesh, 3,072-point fine k- and q-mesh, spin-polarised): 1.7 h on 60 vCPUs (Intel Xeon).", "Together these used 101 vCPU-hours."]}}